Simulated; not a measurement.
{"formula": "MnGaAlSe4", "space_group": "I-4", "property": "phonon spectrum", "method": {"name": "harmonic phonons by finite displacements in r²SCAN+rVV10", "program": "The DFT code for the forces and phonopy 4.13 for the interpolation, with our own scripts for the force constants and sums", "known_error": "In our tests of r²SCAN on magnetic insulators, mostly with a U, the highest optical frequency at Γ, without any longitudinal shift, was typically 1% from the measured one and at worst 35% (17 crystals), and the entropy, which lacks the spins' part, up to 22% too low (4)."}, "notes": ["The force constants are from frozen waves at 8 distinct wavevectors, on a superlattice that is at least 11 Å across.", "Its magnetic state has less symmetry than its space group, as has any distortion that comes with it, which can split modes, and where it makes two kinds of one named point, the softer is listed.", "The LO–TO splitting is from Born charges and ε∞ found by perturbation theory with PBEsol+U, on the crystal as relaxed in PBEsol+U, with a U of 3.9 eV on Mn, so the longitudinal modes and the highest frequency are less sure than the rest.", "The optical frequencies at Γ are without the shift of the longitudinal modes.", "The sums over the modes are given whether or not the crystal survives to each temperature, and leave out anharmonicity, thermal expansion and the spins' part.", "An instability between the calculated wavevectors could be missed, as could a weak one to a uniform strain.", "The Debye temperature is that of a Debye spectrum with the same mean frequency, and can lie far from the usual one, which rests on the sound waves.", "The dispersion's lines are in the reciprocal axes of the conventional cell, and run from Γ up to the wave that doubles the primitive cell. A point with * is interpolated, which is least sure for the lowest branches, and can make a real mode imaginary. At ζ = 0 the longitudinal modes have their shift for that direction. The moments make some equivalent directions unlike. Each line is only one of those, and its indices don't say which.", "Wavevectors q are in the reciprocal axes of the conventional cell.", "The remaining notes are on the crystal's structure and ground state.", "Without a U, the gap in r²SCAN+rVV10 of a compound with moments on an open d shell can be several times too narrow.", "r²SCAN+rVV10 can choose the wrong magnetic order, or give one to a crystal that really has none."], "values": {"has_imaginary_modes": false, "highest_frequency_cm-1": 382, "optical_frequencies_at_gamma_cm-1": [78, 78, 92, 112, 112, 132, 136, 180, 208, 214, 214, 228, 238, 238, 251, 323, 365, 365], "highest_longitudinal_frequency_at_gamma_cm-1": 382, "frequencies_at_zone_boundary_cm-1": {"q = (1/2, 0, 1/2)": [46, 60, 71, 77, 88, 90, 96, 107, 130, 144, 164, 194, 214, 222, 225, 245, 247, 256, 323, 372, 380], "q = (1/2, 1/2, 0)": [48, 54, 64, 65, 70, 80, 94, 102, 136, 161, 185, 190, 215, 218, 227, 238, 248, 256, 327, 371, 381], "q = (0, 0, 1)": [62, 62, 73, 78, 78, 88, 88, 88, 112, 142, 180, 200, 214, 214, 225, 242, 242, 271, 349, 376, 376]}, "dispersion_cm-1": {"(ζ, 0, 0)": {"ζ = 0": [0, 0, 0, 78, 79, 92, 112, 113, 132, 136, 180, 208, 214, 218, 228, 238, 251, 255, 323, 365, 382], "ζ = 1/4*": [33, 39, 50, 72, 82, 90, 107, 109, 132, 136, 176, 201, 216, 222, 224, 241, 249, 256, 321, 368, 381], "ζ = 1/2*": [52, 60, 68, 74, 83, 96, 96, 107, 128, 143, 168, 191, 215, 222, 227, 246, 247, 255, 324, 372, 380], "ζ = 3/4*": [59, 68, 69, 80, 82, 85, 89, 98, 120, 146, 176, 187, 214, 223, 226, 243, 246, 262, 339, 375, 378], "ζ = 1": [62, 62, 73, 78, 78, 88, 88, 88, 112, 142, 180, 200, 214, 214, 225, 242, 242, 271, 349, 376, 376]}, "(ζ, ζ, 0)": {"ζ = 0": [0, 0, 0, 78, 79, 92, 112, 113, 132, 136, 180, 208, 214, 218, 228, 238, 251, 255, 323, 365, 382], "ζ = 1/8*": [23, 29, 39, 77, 78, 90, 109, 110, 132, 136, 179, 204, 216, 219, 228, 239, 250, 255, 322, 367, 381], "ζ = 1/4*": [41, 54, 64, 73, 75, 85, 97, 106, 132, 141, 179, 198, 216, 222, 226, 240, 249, 256, 322, 371, 379], "ζ = 3/8*": [50, 60, 64, 70, 74, 83, 87, 104, 134, 152, 185, 192, 216, 221, 226, 239, 248, 256, 325, 372, 379], "ζ = 1/2": [48, 54, 64, 65, 70, 80, 94, 102, 136, 161, 185, 190, 215, 218, 227, 238, 248, 256, 327, 371, 381]}, "(0, 0, ζ)": {"ζ = 0": [0, 0, 0, 78, 78, 92, 112, 112, 134, 136, 180, 208, 214, 214, 236, 238, 238, 265, 344, 365, 365], "ζ = 1/4*": [20, 20, 30, 78, 78, 90, 109, 109, 128, 140, 182, 204, 214, 214, 235, 239, 239, 266, 345, 366, 366], "ζ = 1/2*": [39, 39, 57, 79, 79, 84, 101, 101, 121, 143, 186, 197, 214, 214, 233, 240, 240, 268, 347, 370, 370], "ζ = 3/4*": [54, 54, 74, 79, 79, 81, 92, 92, 115, 143, 183, 198, 214, 214, 228, 242, 242, 270, 348, 374, 374], "ζ = 1": [62, 62, 73, 78, 78, 88, 88, 88, 112, 142, 180, 200, 214, 214, 225, 242, 242, 271, 349, 376, 376]}}, "density_of_states": {"bin_width_cm-1": 20, "percent_of_modes": [0, 1, 7, 12, 13, 4, 5, 4, 4, 5, 6, 9, 12, 1, 0, 0, 4, 0, 9, 1]}, "mean_frequency_cm-1": 178, "mean_frequency_by_element_cm-1": {"Mn": 163, "Ga": 177, "Al": 313, "Se": 149}, "debye_temperature_of_the_mean_frequency_K": 342, "widest_gap_cm-1": 50, "branch_groups": [{"branches": 18, "range_cm-1": [0, 271], "kinetic_energy_percent": {"Se": 64, "Mn": 17, "Ga": 16}}, {"branches": 1, "range_cm-1": [321, 349], "kinetic_energy_percent": {"Al": 80, "Se": 17}}, {"branches": 2, "range_cm-1": [365, 382], "kinetic_energy_percent": {"Al": 83, "Se": 16}}], "zero_point_energy_meV_per_atom": 33.1, "vibrational_free_energy_meV_per_atom": {"50 K": 32, "100 K": 28, "200 K": 8, "298 K": -23, "600 K": -159, "1000 K": -398}, "vibrational_entropy_J_per_K_mol_atoms": {"50 K": 4.6, "100 K": 12.5, "200 K": 25.3, "298 K": 34.2, "600 K": 51.0, "1000 K": 63.5}, "isochoric_heat_capacity_J_per_K_mol_atoms": {"50 K": 7.9, "100 K": 15.2, "200 K": 21.2, "298 K": 23.1, "600 K": 24.5, "1000 K": 24.8}, "isochoric_specific_heat_at_298_K_J_per_g_K": 0.346, "mean_on_site_force_constant_N_per_m": {"Mn": 103, "Ga": 158, "Al": 173, "Se": 132}, "rms_displacement_along_one_axis_at_298_K_Å": {"Mn": 0.117, "Ga": 0.103, "Al": 0.106, "Se": 0.106}, "rms_displacement_along_one_axis_at_0_K_Å": {"Mn": 0.051, "Ga": 0.044, "Al": 0.053, "Se": 0.045}, "rms_displacement_by_axis_at_298_K_Å": {"Mn": {"c": 0.127, "perpendicular to c": 0.112}, "Ga": {"c": 0.104, "perpendicular to c": 0.103}, "Al": {"c": 0.098, "perpendicular to c": 0.11}, "Se": {"c": 0.107, "perpendicular to c": 0.106}}}, "structure": {"cell": {"a": 5.668, "c": 10.735}, "sites": [["Mn", "2a", 0, 0, 0], ["Ga", "2b", 0, 0, 0.5], ["Al", "2c", 0, 0.5, 0.25], ["Se", "8g", 0.2343, 0.2471, 0.6352]], "relaxed_in": "r²SCAN+rVV10", "starting_structure": "a calculated one from the Open Quantum Materials Database"}, "ground_state": {"method": "r²SCAN+rVV10", "program": "dft", "energy_above_hull_meV_per_atom": 0, "magnetic_order": "antiferromagnetic"}, "notes_on_the_results": {"notes": ["The zone's boundary is listed only where a wave doubles the cell. The softest mode there has 64% of its kinetic energy on Se, 16% on Ga and 14% on Mn.", "The forces are those of its calculated antiferromagnetic order at 0 K."]}, "run_times": {"this_property": ["r²SCAN+rVV10 single point, 190 runs (spin-polarised): from 13 s (14 atoms, 96 k-points) to 1.7 min (28 atoms, 48 k-points) on 16 vCPUs, summing to 2.0 h.", "PBEsol+U single point (14 atoms, 32 k-points, spin-polarised): 20 s on 4 vCPUs (AMD EPYC).", "PBEsol+U single point (14 atoms, 126 k-points, spin-polarised): 21 s on 16 vCPUs (Intel Xeon).", "PBEsol+U relaxation (14 atoms, 32 k-points, spin-polarised, 5 steps): 17 s on 16 vCPUs (AMD EPYC).", "PBEsol+U single point with band energies, 3 runs (14 atoms, 126 k-points, spin-polarised): from 23 s (bands at 15 k-points) to 48 s (bands at 115 k-points) on 16 vCPUs (AMD EPYC), summing to 1.7 min.", "PBEsol+U DFPT permittivity and Born charges with their ground state (14 atoms, 60 k-points, further k-points of its own for the field's response, spin-polarised): 80 s on 16 vCPUs (AMD EPYC).", "phonopy, phonon spectrum and thermal properties from given force constants (7 atoms): 4 s on 4 vCPUs (AMD EPYC).", "phonopy, phonon density of states from given force constants (7 atoms): 3 s on 4 vCPUs (AMD EPYC).", "phonopy, phonon dispersion from given force constants (7 atoms): 2 s on 4 vCPUs (AMD EPYC).", "Together these used 34 vCPU-hours."]}}